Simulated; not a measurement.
{"formula": "Ti4W2Ge5", "space_group": "Ibam", "property": "electric field gradients and quadrupole couplings", "method": {"name": "r²SCAN", "program": "dft", "known_error": "In our tests on 74 crystals, 83 quadrupole couplings of various elements lay typically 10% from the measured ones, and within 25% four times in five, though small ones can be far off."}, "notes": ["The gradients are for atoms at rest. Vzz is the tensor's principal value of largest size. A coupling is the size of eQVzz/h, for the isotope's tabulated quadrupole moment Q (Stone, IAEA, INDC(NDS)-0833, 2021). A site's number counts its element's sites in the structure's order.", "Spin–orbit coupling is left out, which can move the gradients at and beside W. In our tests it moved some heavy elements' by next to nothing, and Bi's in Bi₂Se₃ by over half.", "We haven't compared a gradient at W with measurement, so the known error doesn't cover it."], "caution": "Some of these results are doubtful; see the notes after them.", "values": {"sites": {"Ti1": {"Vzz_1e21_V_per_m2": 1.63, "asymmetry": 0.21, "Vzz_axis": "towards a neighbouring Ge", "isotope": "49Ti", "quadrupole_coupling_size_MHz": 9.73, "highest_NQR_line_MHz": 2.08}, "Ti2": {"Vzz_1e21_V_per_m2": -2.53, "asymmetry": 0.68, "Vzz_axis": "at 16° to its shortest bond (to Ge)", "isotope": "49Ti", "quadrupole_coupling_size_MHz": 15.1, "highest_NQR_line_MHz": 3.08}, "W": {"Vzz_1e21_V_per_m2": -24.8, "asymmetry": 0.77}, "Ge1": {"Vzz_1e21_V_per_m2": -10.8, "asymmetry": 0.94, "isotope": "73Ge", "quadrupole_coupling_size_MHz": 51.2, "highest_NQR_line_MHz": 7.89}, "Ge2": {"Vzz_1e21_V_per_m2": -10.9, "asymmetry": 0.07, "isotope": "73Ge", "quadrupole_coupling_size_MHz": 51.4, "highest_NQR_line_MHz": 8.57}, "Ge3": {"Vzz_1e21_V_per_m2": -8.8, "asymmetry": 0.82, "isotope": "73Ge", "quadrupole_coupling_size_MHz": 41.7, "highest_NQR_line_MHz": 6.55}}}, "structure": {"cell": {"a": 7.879, "b": 16.816, "c": 5.207}, "sites": [["Ti", "8j", 0.1094, 0.1443, 0], ["Ti", "8j", 0.242, 0.4346, 0], ["W", "8g", 0, 0.3099, 0.25], ["Ge", "4a", 0, 0, 0.25], ["Ge", "8j", 0.0993, 0.5657, 0], ["Ge", "8j", 0.1992, 0.7886, 0]], "relaxed_in": "r²SCAN", "starting_structure": "a guess, made by putting other elements into another crystal's structure, and relaxing or resizing it with learned potentials"}, "ground_state": {"method": "r²SCAN", "program": "dft", "energy_above_hull_meV_per_atom": 52, "magnetic_order": "none"}, "notes_on_the_results": {"notes": ["At W, Ge1, Ge2 and Ge3, a coarser mesh of k-points may change the gradient by up to a quarter, or by 0.04 × 10²¹ V/m² where it is small.", "Where the asymmetry is near 1, Vzz's sign and axis say little."]}, "run_times": {"this_property": ["r²SCAN single point with electric field gradients, 2 runs (22 atoms): 35 s (320 k-points) and 57 s (512 k-points) on 16 vCPUs (Intel Xeon)."]}}